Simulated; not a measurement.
{"formula": "KPdCmO3", "space_group": "C2/m", "property": "band gap", "method": {"name": "HSE06, without phonons or spin–orbit coupling, but for the values that name the coupling", "program": "dft", "known_error": "We have no test on such magnets, and in our tests on four magnetic dioxides of actinides HSE06 missed the measured gap by 0.3 eV on average."}, "notes": ["That is with the moments along c, and is only an estimate, since a magnet's band edges may be other states in the two methods.", "Coordinates of k are in the reciprocal axes of the conventional cell.", "The remaining notes are on the crystal's structure and ground state.", "Nearly all the compounds of Cm from which the hull is built are copies of like elements' compounds, so a missing competing phase is likelier than usual.", "r²SCAN can choose the wrong magnetic order, or give one to a crystal that really has none."], "values": {"band_gap_eV": 2.28, "gap_type": "indirect", "valence_top_at": "zone-boundary point k = (0.5, 0.5, 0)", "conduction_bottom_at": "zone-boundary point k = (1, 0, 0)", "least_direct_gap_eV": 2.38, "least_direct_gap_at": "zone-boundary point k = (1, 0, 0)", "band_gap_with_spin_orbit_eV": 2.18}, "structure": {"cell": {"a": 13.19, "b": 3.94, "c": 7.379, "beta": 104.9}, "sites": [["K", "4i", 0.1433, 0, 0.0648], ["Pd", "4i", 0.4932, 0, 0.7263], ["Cm", "4i", 0.1498, 0, 0.5793], ["O", "4i", 0.0066, 0, 0.3073], ["O", "4i", 0.3312, 0, 0.6351], ["O", "4i", 0.3477, 0, 0.2228]], "relaxed_in": "r²SCAN", "starting_structure": "a guess, made by putting other elements into another crystal's structure, with its cell estimated from like compounds, by learned potentials and a fit to DFT's volumes"}, "ground_state": {"method": "r²SCAN", "program": "dft", "energy_above_hull_meV_per_atom": 0, "band_gap_eV": 0.83, "band_gap_with_spin_orbit_eV": 0.73, "magnetic_order": "antiferromagnetic"}, "notes_on_the_results": {"notes": ["The gap with spin–orbit coupling is HSE06's, less the 0.10 eV that the coupling takes from the gap in r²SCAN on this structure."]}, "run_times": {"this_property": ["HSE06 single point with band energies (12 atoms, 36 k-points, bands at 4 k-points, spin-polarised): 2.0 min on 16 vCPUs (Intel Xeon)."]}}